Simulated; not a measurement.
{"formula": "NbMnB", "space_group": "Pmma", "property": "orbital make-up of the electronic states", "method": {"name": "r²SCAN, with Löwdin's projections of the states", "program": "our DFT code", "known_error": "In our tests on 61 crystals, our DFT code and VASP agreed within 0.05 eV on a centre and 1 point on a share nine times in ten, but another choice of orbitals often changes a share by 10 to 60% of itself, and typically moves a centre by 0.1 eV, or by 0.3 for an early metal's d and 0.7 for a metal's p."}, "notes": ["Our DFT code projects the states on free atoms' orbitals, made orthogonal by Löwdin's method, and our own script averages over energy, so counts and shares are approximate.", "A shell's centre is the mean energy of the middle 80% of its filled states, over all its element's atoms, and its marks are the means around their 10% and 90% points. Its count includes its share of the bonds, so a formally empty shell has one too.", "Energies are from the Fermi level, and states are counted down to −12 eV, or −17 for Nb 4d and B 2p. A shell may have gaps between its marks, so its centre is a mean and needn't be a level. Weight in a distant band can pull a mark far out, and the centre too.", "Densities of states are of both spins, and are converged to about 5%, except beside narrow peaks and in dips. Those at the Fermi level are averaged over about 0.1 eV, so beside a steep edge they take in its tail.", "The rest of the states lies in shells that aren't named, such as most elements' outer s, or in no orbital, as between the atoms. Most metals' empty p shells aren't projected on, so their neighbours' counts and shares take in part of that weight.", "The remaining notes are on the crystal's structure and ground state.", "r²SCAN can give a metal moments that are too large, or that the real one lacks, and can choose the wrong order."], "structure": {"cell": {"a": 10.404, "b": 3.235, "c": 6.136}, "sites": [["Nb", "2e", 0.25, 0, 0.1397], ["Nb", "4i", 0.0477, 0, 0.7674], ["Mn", "2f", 0.25, 0.5, 0.7902], ["Mn", "4j", 0.1259, 0.5, 0.429], ["B", "2e", 0.25, 0, 0.5534], ["B", "4j", 0.0862, 0.5, 0.048]], "relaxed_in": "r²SCAN", "starting_structure": "a calculated one from the Alexandria database"}, "values": {"filled_shells": {"Nb 4d": {"electrons_per_atom": 4.2, "centre_eV": -2.95, "lower_mark_eV": -6.5, "upper_mark_eV": -0.9}, "Mn 3d": {"electrons_per_atom": 5.7, "centre_eV": -2.36, "lower_mark_eV": -4.5, "upper_mark_eV": -0.7}, "B 2p": {"electrons_per_atom": 2.6, "centre_eV": -3.71, "lower_mark_eV": -6.3, "upper_mark_eV": -1.5}}, "states_at_the_fermi_level_per_eV_per_atom": 0.53, "mean_states_per_eV_per_atom_in_ranges_from_the_fermi_level": {"−1.5 to 0 eV": 0.63, "−0.3 to 0 eV": 0.47, "0 to 0.3 eV": 0.54, "0 to 1.5 eV": 0.59}, "shares_at_the_fermi_level_percent": {"Mn 3d": 57, "Nb 4d": 32, "B 2p": 7, "the rest": 4}, "states_at_the_fermi_level_per_eV_per_atom_of_its_element": {"Nb 4d": 0.51, "Mn 3d": 0.91, "B 2p": 0.11}}, "ground_state": {"method": "r²SCAN", "program": "our DFT code", "energy_above_hull_meV_per_atom": 76, "magnetic_order": "ferrimagnetic"}, "notes_on_the_results": {"notes": ["Within 1.5 eV of the Fermi level the density of states, per eV and atom and averaged over about 0.1 eV, is highest (1.08) at the lower end of that range. Within 1.5 eV of the Fermi level it is lowest (0.39) at −0.40 eV.", "The remaining notes are on the crystal's structure and ground state.", "Another structure of this formula, one built by analogy with a form of NbFeB, in space group P-62m, lies 8 meV per atom below the crystal."]}, "run_times": {"this_property": ["Our DFT code, r²SCAN single point with density of states (18 atoms, 264 k-points, 1,540-point k-mesh for the density of states, spin-polarised): 1.8 min on 16 vCPUs (AMD EPYC)."]}}